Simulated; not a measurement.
{"material": "amorphous Ni₅₀B₂₈W₂₂", "nominal_atomic_percent": {"B": 28.0, "Ni": 50.0, "W": 22.0}, "how_its_cells_were_made": "The learned potential PET-MAD-S 1.6 cooled 6 melts of about 100 atoms (starting temperature 3600 to 4200 K) at 98 to 120 K/ps, with its pressure corrected to DFT's, to 45% of their starting temperature, and then to 300 K in a few ps. VASP, in r²SCAN at one k-point, without spin, then relaxed each glass's atoms and volume at 0 K. So fast a quench leaves more disorder than a real glass has, and the composition may really crystallise or unmix.", "cell": "Number 1 of 6. One cell's values scatter about the glass's.", "atoms_in_the_cell": {"B": 28, "Ni": 50, "W": 22}, "structure": {"method": "A learned potential's quench, relaxed in r²SCAN by VASP.", "cubic_cell_side_angstrom": 10.121, "positions_angstrom": {"B": [[3.9, 0.27, 5.36], [7.96, 0.05, 8.9], [2.32, 2.86, 9.75], [8.23, 7.15, 3.61], [7.01, 2.82, 6.82], [6.56, 3.37, 0.11], [9.37, 7.64, 9.52], [5.6, 0.08, 2.58], [1.41, 6.17, 5.19], [6.03, 3.1, 3.13], [0.43, 9.17, 5.39], [3.55, 5.15, 4.18], [8.89, 5.17, 7.73], [7.59, 6.0, 8.72], [4.74, 5.3, 7.23], [8.46, 0.79, 4.3], [2.86, 9.19, 8.33], [3.1, 3.45, 4.52], [0.69, 7.53, 6.15], [1.14, 3.85, 2.48], [4.97, 0.31, 0.23], [5.35, 7.78, 4.41], [1.08, 2.95, 6.91], [7.17, 6.25, 2.09], [1.8, 6.41, 9.13], [10.07, 10.03, 3.86], [1.08, 9.7, 2.28], [4.24, 5.36, 0.56]], "Ni": [[9.18, 3.47, 6.74], [4.85, 6.2, 5.38], [0.58, 3.34, 8.88], [2.14, 9.31, 0.05], [3.38, 7.13, 0.09], [4.29, 3.39, 10.05], [4.67, 8.78, 1.33], [5.57, 1.98, 1.35], [4.27, 9.26, 3.75], [3.44, 1.23, 9.61], [0.99, 8.07, 8.36], [5.83, 5.04, 9.15], [2.58, 8.23, 2.33], [2.86, 7.46, 4.68], [4.7, 8.67, 6.09], [7.23, 1.21, 2.87], [4.81, 8.95, 8.89], [7.52, 8.06, 9.17], [5.81, 4.65, 1.61], [7.78, 3.6, 8.69], [9.67, 9.61, 9.77], [7.98, 1.14, 6.24], [9.14, 1.55, 8.29], [8.53, 7.57, 1.41], [3.42, 5.17, 8.73], [9.22, 9.87, 2.08], [2.83, 1.9, 5.7], [2.13, 9.29, 6.41], [6.0, 6.94, 0.58], [9.79, 3.72, 0.88], [5.62, 1.43, 6.08], [6.98, 7.4, 5.45], [4.6, 1.54, 3.76], [2.0, 10.0, 4.14], [6.4, 9.85, 4.64], [5.8, 7.06, 7.72], [5.11, 3.32, 7.56], [8.6, 9.01, 4.95], [6.58, 8.1, 2.88], [6.89, 5.42, 3.86], [1.88, 5.77, 3.09], [2.84, 2.97, 7.89], [8.89, 7.2, 7.44], [9.87, 5.7, 9.45], [3.93, 0.51, 7.39], [7.84, 5.24, 0.47], [7.7, 3.47, 2.07], [9.53, 9.53, 7.18], [2.04, 2.14, 3.34], [3.07, 4.74, 6.13]], "W": [[9.71, 2.16, 2.93], [9.16, 5.8, 5.32], [3.66, 3.77, 2.39], [0.86, 7.34, 0.94], [0.97, 5.34, 7.32], [4.41, 6.55, 2.63], [6.95, 5.1, 6.63], [1.89, 4.84, 0.62], [3.23, 0.55, 1.89], [0.28, 1.32, 5.59], [5.23, 3.68, 5.1], [0.38, 7.78, 3.62], [3.14, 7.1, 7.27], [1.37, 0.92, 8.16], [6.93, 9.63, 0.77], [8.29, 1.69, 0.46], [6.14, 1.39, 8.76], [6.83, 9.32, 7.18], [9.4, 5.26, 2.72], [7.95, 3.16, 4.61], [0.94, 1.4, 0.76], [0.89, 3.93, 4.83]]}}, "density": {"method": "The volume that VASP's r²SCAN gave after the learned potential's quench.", "known_error": "Against 31 measured amorphous metals it was 3% high on average, and its root-mean-square error in a change was 9%.", "g_per_cm3": 11.7}, "resistivity": {"method": "Calculated by the Kubo–Greenwood formula, in r²SCAN without spin, by our plane-wave PAW DFT code, at 500 eV on a shifted 3×3×3 mesh. The formula's delta function is broadened to a half-width of 0.1 eV at 1/e of its height. The conductivity is averaged over the axes. The structure is VASP's relaxed one, with no thermal motion, so the temperature enters only by the Fermi function. Spin–orbit coupling, localisation beyond the cell, and a real sample's impurities, voids and surfaces are left out.", "known_error": "It narrowly missed our bar on 93 measured amorphous metals with under 40% of Mn, Fe and Co. It was about 10% low on average, and the root-mean-square error of the logarithm was 26% (32% among films), against 53% for one constant. By a split made afterwards, the 71 that are based on transition metals give 21% against 28%, with 83% of clearly different pairs in the right order, where our bar is 85%. All ten that measure over 300 µΩ cm came out at 0.4 to 0.7 of that. Only one of the 93 held nitrogen, and none was a boride or phosphide of an early transition metal.", "at_300_k_microohm_cm": 165.0, "at_other_broadenings_microohm_cm": {"0.05 eV": 167.0, "0.2 eV": 164.0, "0.4 eV": 163.0}, "notes_on_the_results": {"cautions": ["Among the checked alloys that were calculated at 100 to 200 µΩ cm, one constant did as well as this method (22%), so a small difference from another such alloy may not be real."]}}, "density_of_states": {"method": "Our sums over the same levels, in r²SCAN without spin, by our plane-wave PAW DFT code, each broadened by exp(−x²/s²) with s = 0.15 eV, and counting both spins.", "known_error": "It wasn't checked against measurements. A measured Sommerfeld coefficient is larger than the bare one, by the electrons' coupling to vibrations and spins.", "at_the_fermi_level_per_ev_and_atom": 0.57}, "run_times": ["r²SCAN ground state and Kubo–Greenwood sums in our DFT code (100 atoms): 135 s on 16 vCPUs (AMD EPYC)."]}